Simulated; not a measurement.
{"formula": "Y4GaCSb", "space_group": "Cmcm", "property": "orbital make-up of the electronic states", "method": {"name": "r²SCAN, with Löwdin's projections of the states", "program": "our DFT code", "known_error": "In our tests on 61 crystals, our DFT code and VASP agreed within 0.05 eV on a centre and 1 point on a share nine times in ten, but another choice of orbitals often changes a share by 10 to 60% of itself, and typically moves a centre by 0.1 eV, or by 0.3 for an early metal's d and 0.7 for a metal's p."}, "notes": ["Our DFT code projects the states on free atoms' orbitals, made orthogonal by Löwdin's method, and our own script averages over energy, so counts and shares are approximate.", "A shell's centre is the mean energy of the middle 80% of its filled states, over all its element's atoms, and its marks are the means around their 10% and 90% points. Its count includes its share of the bonds, so a formally empty shell has one too.", "Energies are from the Fermi level, and states are counted down to −17 eV. A shell may have gaps between its marks, so its centre is a mean and needn't be a level. Weight in a distant band can pull a mark far out, and the centre too.", "Densities of states are of both spins, and are converged to about 5%, except beside narrow peaks and in dips. Those at the Fermi level are averaged over about 0.1 eV, so beside a steep edge they take in its tail.", "The rest of the states lies in shells that aren't named, such as most elements' outer s, or in no orbital, as between the atoms. Most metals' empty p shells aren't projected on, so their neighbours' counts and shares take in part of that weight.", "The d shell of Y is wide enough to take in part of the neighbours' states, so its weight in the filled states and at the Fermi level can be too high.", "These states are calculated without spin–orbit coupling, which would split Sb 5p."], "values": {"filled_shells": {"Y 4d": {"electrons_per_atom": 1.9, "centre_eV": null, "lower_mark_eV": null, "upper_mark_eV": -0.8}, "Ga 4s": {"electrons_per_atom": 1.3, "centre_eV": -6.04, "lower_mark_eV": -6.3, "upper_mark_eV": -4.6}, "Ga 4p": {"electrons_per_atom": 2.7, "centre_eV": -1.25, "lower_mark_eV": -3.0, "upper_mark_eV": -0.6}, "C 2p": {"electrons_per_atom": 3.3, "centre_eV": -2.49, "lower_mark_eV": -3.9, "upper_mark_eV": -1.3}, "Sb 5s": {"electrons_per_atom": 1.5, "centre_eV": -9.91, "lower_mark_eV": -10.2, "upper_mark_eV": -9.1}, "Sb 5p": {"electrons_per_atom": 3.9, "centre_eV": -3.14, "lower_mark_eV": -4.0, "upper_mark_eV": -2.0}}, "states_at_the_fermi_level_per_eV_per_atom": 0.12, "mean_states_per_eV_per_atom_in_ranges_from_the_fermi_level": {"−1.5 to 0 eV": 0.56, "−0.3 to 0 eV": 0.09, "0 to 0.3 eV": 0.33, "0 to 1.5 eV": 0.62}, "shares_at_the_fermi_level_percent": {"Y 4d": 73, "Ga 4p": 16, "C 2p": 3, "Sb 5p": 2, "Ga 4s": 1, "the rest": 5}, "states_at_the_fermi_level_per_eV_per_atom_of_its_element": {"Y 4d": 0.15, "Ga 4s": 0.005, "Ga 4p": 0.13, "C 2p": 0.022, "Sb 5s": 0.003, "Sb 5p": 0.017}}, "structure": {"cell": {"a": 6.717, "b": 15.567, "c": 6.722}, "sites": [["Y", "4c", 0, 0.0817, 0.25], ["Y", "4c", 0, 0.4087, 0.25], ["Y", "8d", 0.25, 0.25, 0], ["Ga", "4c", 0, 0.8845, 0.25], ["C", "4c", 0, 0.2508, 0.25], ["Sb", "4c", 0, 0.6083, 0.25]], "relaxed_in": "r²SCAN", "starting_structure": "a calculated one from the Alexandria database"}, "ground_state": {"method": "r²SCAN", "program": "our DFT code", "energy_above_hull_meV_per_atom": 28, "magnetic_order": "none"}, "notes_on_the_results": {"notes": ["Part of Y 4d lies far down, among the s bands, which pull its lower mark down to −7.4 eV, and can pull its centre too, which comes out at −2.48 eV, so neither is given as a value.", "Within 1.5 eV of the Fermi level the density of states, per eV and atom and averaged over about 0.1 eV, is highest (1.19) at −1.25 eV. It stays above half of that from −1.63 to −1.02 eV, which reaches beyond those 1.5 eV. Within 1.5 eV of the Fermi level it is lowest (0.081) at −0.10 eV."]}, "run_times": {"this_property": ["Our DFT code, r²SCAN single point with density of states (14 atoms, 6×6×6 k-mesh, 1,210-point k-mesh for the density of states): 54 s on 16 vCPUs (AMD EPYC)."]}}